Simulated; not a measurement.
{"formula": "Mg2Ag7InSb2", "space_group": "Cmmm", "property": "electric field gradients and quadrupole couplings", "method": {"name": "r²SCAN", "program": "dft", "known_error": "In our tests on 74 crystals, 83 quadrupole couplings of various elements lay typically 10% from the measured ones, and within 25% four times in five, though small ones can be far off."}, "notes": ["The gradients are for atoms at rest. Vzz is the tensor's principal value of largest size. A coupling is the size of eQVzz/h, for the isotope's tabulated quadrupole moment Q (Stone, IAEA, INDC(NDS)-0833, 2021). A site's number counts its element's sites in the structure's order.", "Spin–orbit coupling is left out, which can move the gradients at and beside In and Sb. In our tests it moved some heavy elements' by next to nothing, and Bi's in Bi₂Se₃ by over half."], "caution": "Some of these results are doubtful; see the notes after them.", "values": {"sites": {"Mg": {"Vzz_1e21_V_per_m2": 0.46, "asymmetry": 0.45, "isotope": "25Mg", "quadrupole_coupling_size_MHz": 2.2, "highest_NQR_line_MHz": 0.637}, "Ag1": {"Vzz_1e21_V_per_m2": -5.64, "asymmetry": 0.2}, "Ag2": {"Vzz_1e21_V_per_m2": 5.53, "asymmetry": 0.38}, "Ag3": {"Vzz_1e21_V_per_m2": -0.97, "asymmetry": 0.36}, "In": {"Vzz_1e21_V_per_m2": -1.85, "asymmetry": 0.71, "isotope": "115In", "quadrupole_coupling_size_MHz": 34.6, "highest_NQR_line_MHz": 5.52}, "Sb": {"Vzz_1e21_V_per_m2": 18.0, "asymmetry": 0.31, "Vzz_axis": "along c", "isotope": "121Sb", "quadrupole_coupling_size_MHz": 236, "highest_NQR_line_MHz": 69.6}}}, "structure": {"cell": {"a": 5.917, "b": 6.071, "c": 13.316}, "sites": [["Mg", "4k", 0, 0, 0.3156], ["Ag", "2a", 0, 0, 0], ["Ag", "4h", 0.2411, 0, 0.5], ["Ag", "8m", 0.25, 0.25, 0.1559], ["In", "2b", 0.5, 0, 0], ["Sb", "4l", 0, 0.5, 0.3146]], "relaxed_in": "r²SCAN", "starting_structure": "a calculated one from the Alexandria database"}, "ground_state": {"method": "r²SCAN", "program": "dft", "energy_above_hull_meV_per_atom": 101, "magnetic_order": "none"}, "notes_on_the_results": {"notes": ["By Löwdin's projections, Sb's p orbital along the axis of Vzz holds 1.33 electrons, and the two across it 1.52 each on average. These counts move charge from anions to cations, so they compare only between sites with like neighbours, and to about 0.03 electron. In our tests an imbalance of under 0.2 electron followed the gradient poorly.", "At Mg, Ag1, Ag2, Ag3 and In, a coarser mesh of k-points may change the gradient by up to a quarter, or by 0.04 × 10²¹ V/m² where it is small."]}, "run_times": {"this_property": ["r²SCAN single point with electric field gradients, 2 runs (12 atoms): 8 s (432 k-points) and 12 s (864 k-points) on 16 vCPUs (AMD EPYC).", "r²SCAN single point (12 atoms, 432 k-points): 22 s on 16 vCPUs (AMD EPYC).", "Together these used 11 vCPU-minutes."]}}